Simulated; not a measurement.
{"formula": "Ba2AlNbO6", "space_group": "Fm-3m", "property": "pair of antisites", "of": {"defect": "Al and Nb on each other's sites", "charge": 0}, "method": {"name": "r²SCAN supercell, relaxed in a fixed cell", "program": "dft", "known_error": "It wasn't checked against measurement; in our tests larger cells changed it by up to 0.52 eV, and may change it by more where the two atoms aren't neighbours or leave their sites."}, "notes": ["Two nearby atoms of unlike elements, from among Al, Ba and Nb, were exchanged in a supercell of 80 atoms that repeats every 11.3 Å, and all atoms were relaxed in the fixed cell.", "Only the neutral defect was calculated, though in a crystal with a gap a charged one may cost less.", "The remaining notes are on the crystal's structure and ground state.", "In a wide-gap oxide of Ti, V, Nb, Ta, Mo or W, the gap in r²SCAN is typically 0 to 15% below the measured edge of absorption, by our tests."], "structure": {"cell": {"a": 7.976}, "sites": [["Ba", "8c", 0.25, 0.25, 0.25], ["Al", "4a", 0, 0, 0], ["Nb", "4b", 0.5, 0.5, 0.5], ["O", "24e", 0.2476, 0, 0]], "relaxed_in": "r²SCAN", "starting_structure": "a calculated one from the Alexandria database"}, "values": {"energy_to_exchange_two_nearby_atoms_eV": 1.23}, "ground_state": {"method": "r²SCAN", "program": "dft", "energy_above_hull_meV_per_atom": 10, "magnetic_order": "none"}, "notes_on_the_results": {"notes": ["The cheapest pair is Al–Nb (3.99 Å), whose exchange takes 1.23 eV.", "The mean distance to the atoms that were nearest to each site goes from 1.97 to 1.99 Å with Nb on Al's site (6 O) and from 2.01 to 2.01 Å with Al on Nb's site (6 O).", "The crystal's gap in r²SCAN is 3.48 eV, and the swap leaves 2.0 empty states in it, about 3.1 eV above the valence band. Further empty levels lie down to about 0.1 eV under the conduction band, and its filled levels lie up to about 0.3 eV above the valence band.", "A learned potential (PET-OMat) gave DFT its first guesses, and found no other low minimum by pushing the atoms around this pair, leaving aside any in which it goes back. Also relaxed: Al–Ba (6.61 Å) from a pushed guess, 8.30 eV higher; Al–Ba (3.45 Å), 9.60 eV higher. A further pair was relaxed only with that potential, which puts Ba–Nb (3.45 Å) higher, though it can misrank them."]}, "run_times": {"this_property": ["The learned potential PET-OMat, relaxations of a supercell with an antisite pair, 2 runs (80 atoms): 50 s (1 defect position) and 65 s (3 defect positions) on 16 vCPUs.", "r²SCAN relaxation in a fixed cell, 5 runs (80 atoms, 2×2×2 k-mesh): from 16 s (6 steps) to 32 s (13 steps) on 16 vCPUs (AMD EPYC), summing to 2.1 min.", "r²SCAN single point, 8 runs (80 atoms): from 16 s (16 k-points) to 30 s (2×2×2 k-mesh, spin-polarised) on 16 vCPUs (AMD EPYC), summing to 3.1 min.", "r²SCAN single point, 2 runs (10 atoms): 4 s (4×4×4 k-mesh) and 5 s (128 k-points) on 4 vCPUs (AMD EPYC).", "Together these used 1.9 vCPU-hours.", "Its runs, timed or not, include those on the perfect crystal."]}}